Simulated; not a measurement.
{"material": "amorphous Zr₃₉Al₃₄Ti₂₇ oxide", "family": "amorphous high-κ oxides", "design": {"base": "Zr", "second": "Al", "second_percent": 34, "third": "Ti", "third_percent": 27, "fourth": null, "fourth_percent": 0, "nitrogen": 0}, "nominal_atomic_percent": {"Al": 12.01, "O": 64.66, "Ti": 9.54, "Zr": 13.78}, "method": "One cell of this glass, which learned potentials quenched from the melt and DFT then relaxed. One cell's values scatter about the glass's. Springs kept the hot anions from pairing. So fast a quench leaves more disorder than a real glass has, and the composition may really crystallise or unmix. VASP then calculated the cells in r²SCAN+rVV10 at one k-point, without spin. A cell counts as relaxed if no force is over 0.15 eV/Å. A learned potential proposes how the ions follow a strain or a field, and directions in which it slides are pinned. That can leave one cell's modulus a fifth too high. The moduli are Voigt's averages, an upper bound. Neighbours are counted within 1.32 times the cation's usual distance to its three nearest anions, and their means are over the cations. The mean bond length averages each kind of bond's median. The formation energy is from the elements' crystals and molecules, whose runs had their own cutoff and k-meshes, with no correction. The electrons' responses are plain r²SCAN's. The spectrum is of independent electrons on a finer mesh, with the empty bands raised by HSE06's shift. Tauc's line is fitted where α is 30,000 to 200,000 per cm, and no gap is given where it ends well below the cells' lowest transitions. The index is at 633 nm, from ε∞ in a finite field, with that spectrum's dispersion.", "check_against_measurements": {"summary": "Against measurements on dense films and bulk glasses of oxides and oxynitrides, this method's mean error, and its root-mean-square error in a change, were: density 1% low and 5% (45 cases); Young's modulus 18% low and 21% (29 cases); index 1% high and 3% (34 cases); dielectric constant κ 3% low and 37% (76 cases); Tauc gap 13% low and 23% (31 cases, and 1 with no value). Over amorphous materials of all sorts, they were 1% high and 2% for 50 bond lengths, and 1% high and 13% for 53 coordination numbers. No formation energy or thermal conductivity was compared.", "properties": {"density": {"bar": "met", "least_change_taken_as_resolved": "12%"}, "Young's modulus": {"bar": "missed, with an error in a change of 21% (23% among films), against a bar of 11% and 64% for predicting no change", "least_change_taken_as_resolved": "26%"}, "refractive index": {"bar": "missed, with an error in a change of 4.1% among films, against a bar of 3.5% and 19% for predicting no change", "least_change_taken_as_resolved": "7%"}, "dielectric constant κ": {"bar": "missed, with an error in a change of 37% (45% among films), against a bar of 15% and 90% for predicting no change", "least_change_taken_as_resolved": "57%"}, "Tauc gap": {"bar": "missed, with an error in a change of 23%, against a bar of 9% and 39% for predicting no change", "least_change_taken_as_resolved": "26%"}, "mean bond length": {"bar": "missed, with an error in a change of 2.7% among films, against a bar of 2% and 22% for predicting no change", "least_change_taken_as_resolved": "4%"}, "mean coordination number": {"bar": "missed, with an error in a change of 13% (15% among films), against a bar of 10% and 69% for predicting no change", "least_change_taken_as_resolved": "17%"}}}, "known_limit": "In the comparison with measurements, five of nine films with much La or Zr had a calculated κ of 1.6 to 1.8 times the measured one, though two of LaLuO₃ had a third too little. So a rise in κ that comes from adding either may not be real.", "atoms_in_the_cell": {"Al": 12, "O": 66, "Ti": 10, "Zr": 14}, "density_g_per_cm3": 4.518, "youngs_modulus_gpa": 152.74, "mean_coordination": 5.833, "mean_bond_length_angstrom": 1.993, "formation_energy_ev_per_atom": -3.404, "static_dielectric_constant": 24.626, "refractive_index": 2.158, "tauc_gap_ev": 3.969, "bulk_modulus_gpa": 119.97, "shear_modulus_gpa": 59.302, "electronic_dielectric_constant": 4.468, "hse06_gap_between_levels_at_gamma_ev": 3.949, "failures": [], "structure_from_the_learned_potential": {"cubic_cell_side_angstrom": 10.481, "positions_angstrom": {"Al": [[3.775, 4.463, 7.603], [1.789, 5.372, 2.248], [3.819, 5.381, 4.555], [4.154, 6.028, 1.544], [6.895, 9.653, 8.783], [9.121, 3.241, 8.67], [9.088, 10.052, 0.786], [3.76, 9.363, 2.03], [6.704, 6.25, 3.91], [1.823, 6.517, 6.929], [4.521, 2.361, 4.897], [9.786, 0.034, 8.618]], "O": [[9.663, 3.807, 2.198], [4.711, 3.902, 4.105], [5.096, 6.244, 10.318], [6.627, 8.11, 3.698], [2.132, 3.644, 8.279], [3.44, 1.726, 3.584], [5.212, 8.975, 5.945], [5.867, 9.264, 10.191], [4.209, 7.876, 1.235], [5.188, 6.406, 4.953], [8.986, 1.159, 1.439], [1.445, 4.072, 0.968], [2.187, 8.362, 6.94], [8.408, 6.651, 2.896], [5.38, 5.536, 7.599], [3.18, 6.131, 3.079], [5.895, 2.116, 2.055], [7.777, 9.152, 1.551], [3.766, 0.449, 0.961], [2.939, 0.282, 5.876], [4.851, 3.623, 8.898], [7.748, 6.718, 10.381], [6.741, 2.823, 6.466], [5.804, 6.068, 2.309], [7.365, 8.098, 8.004], [1.852, 3.999, 3.392], [0.832, 7.029, 5.464], [9.953, 8.538, 8.17], [0.35, 6.113, 8.016], [1.976, 9.343, 2.11], [2.339, 8.548, 10.044], [4.526, 8.135, 8.184], [2.948, 5.333, 6.132], [0.374, 10.127, 4.73], [3.723, 9.471, 3.825], [7.211, 4.385, 0.888], [1.788, 1.812, 0.208], [8.745, 2.428, 4.783], [9.801, 1.755, 9.288], [0.438, 6.479, 2.514], [0.971, 1.665, 2.637], [10.278, 6.772, 0.002], [9.883, 4.862, 4.736], [9.22, 8.138, 4.904], [5.898, 1.351, 9.83], [8.099, 5.569, 8.091], [7.593, 6.219, 5.559], [7.164, 4.428, 3.75], [2.877, 6.078, 8.517], [9.976, 8.918, 2.158], [7.677, 10.27, 4.211], [7.369, 3.184, 8.897], [0.244, 9.842, 10.453], [3.999, 2.756, 6.593], [5.654, 0.984, 4.898], [8.37, 10.076, 9.623], [9.811, 4.208, 10.006], [1.251, 2.112, 5.387], [9.169, 0.09, 6.875], [4.209, 4.163, 1.481], [2.446, 6.215, 0.622], [9.526, 3.484, 7.042], [6.518, 0.454, 7.567], [5.536, 9.767, 2.268], [3.569, 0.379, 8.325], [1.051, 0.316, 8.053]], "Ti": [[3.675, 9.479, 7.01], [6.057, 3.931, 2.38], [9.125, 7.009, 8.781], [10.054, 6.56, 4.21], [3.72, 7.389, 9.63], [5.552, 9.734, 4.228], [8.346, 8.835, 3.376], [5.657, 0.688, 0.941], [0.808, 8.277, 1.123], [5.899, 2.25, 8.213]], "Zr": [[6.328, 7.877, 1.105], [8.135, 4.231, 5.853], [0.138, 8.961, 6.253], [0.076, 3.003, 3.988], [10.316, 2.396, 0.768], [8.984, 5.486, 1.271], [6.087, 7.137, 6.685], [2.846, 2.687, 1.885], [6.532, 5.035, 9.386], [7.698, 1.036, 5.84], [2.12, 1.878, 7.113], [2.212, 0.074, 9.84], [2.023, 0.269, 3.954], [1.304, 5.141, 9.618]]}}, "structure_relaxed_by_dft": {"cubic_cell_side_angstrom": 10.484, "positions_angstrom": {"Al": [[3.773, 4.477, 7.601], [1.802, 5.371, 2.233], [3.821, 5.384, 4.543], [4.17, 6.039, 1.537], [6.911, 9.654, 8.77], [9.104, 3.222, 8.684], [9.098, 10.04, 0.794], [3.77, 9.361, 2.043], [6.721, 6.262, 3.906], [1.821, 6.509, 6.926], [4.531, 2.362, 4.899], [9.794, 0.029, 8.628]], "O": [[9.669, 3.81, 2.196], [4.709, 3.904, 4.105], [5.09, 6.245, 10.307], [6.655, 8.128, 3.765], [2.127, 3.641, 8.278], [3.436, 1.734, 3.6], [5.204, 8.999, 5.961], [5.892, 9.327, 10.197], [4.213, 7.893, 1.204], [5.188, 6.412, 4.935], [8.987, 1.147, 1.453], [1.453, 4.064, 0.962], [2.183, 8.351, 6.956], [8.416, 6.65, 2.916], [5.38, 5.548, 7.581], [3.189, 6.139, 3.064], [5.883, 2.108, 2.047], [7.8, 9.121, 1.562], [3.768, 0.409, 0.969], [2.926, 0.277, 5.887], [4.84, 3.656, 8.895], [7.744, 6.728, 10.371], [6.724, 2.841, 6.451], [5.824, 6.11, 2.298], [7.356, 8.094, 8.004], [1.866, 4.004, 3.383], [0.843, 7.02, 5.468], [9.941, 8.533, 8.182], [0.361, 6.107, 8.011], [1.982, 9.333, 2.111], [2.308, 8.527, 10.04], [4.519, 8.147, 8.203], [2.95, 5.329, 6.122], [0.393, 10.126, 4.747], [3.731, 9.477, 3.83], [7.2, 4.401, 0.881], [1.799, 1.8, 0.214], [8.757, 2.434, 4.777], [9.807, 1.746, 9.304], [0.449, 6.479, 2.502], [0.978, 1.664, 2.637], [10.274, 6.765, 0.002], [9.878, 4.87, 4.74], [9.256, 8.142, 4.9], [5.776, 1.424, 9.833], [8.105, 5.553, 8.097], [7.596, 6.236, 5.568], [7.162, 4.441, 3.745], [2.88, 6.062, 8.506], [9.996, 8.912, 2.156], [7.695, 10.277, 4.233], [7.349, 3.162, 8.897], [0.244, 9.843, 10.46], [4.016, 2.747, 6.609], [5.666, 0.991, 4.897], [8.369, 10.084, 9.632], [9.799, 4.201, 10.011], [1.253, 2.134, 5.395], [9.173, 0.086, 6.887], [4.222, 4.179, 1.486], [2.454, 6.207, 0.611], [9.505, 3.455, 7.051], [6.524, 0.475, 7.593], [5.552, 9.756, 2.279], [3.565, 0.386, 8.333], [1.052, 0.296, 8.057]], "Ti": [[3.667, 9.491, 7.023], [6.054, 3.913, 2.373], [9.094, 7.014, 8.79], [10.074, 6.565, 4.21], [3.7, 7.376, 9.631], [5.566, 9.741, 4.229], [8.358, 8.838, 3.39], [5.658, 0.669, 0.903], [0.824, 8.248, 1.128], [5.851, 2.257, 8.172]], "Zr": [[6.335, 7.876, 1.081], [8.135, 4.249, 5.854], [0.154, 8.961, 6.274], [0.086, 3.017, 3.996], [10.322, 2.38, 0.778], [8.984, 5.478, 1.276], [6.066, 7.155, 6.663], [2.849, 2.689, 1.888], [6.521, 5.017, 9.368], [7.718, 1.056, 5.843], [2.111, 1.877, 7.124], [2.216, 0.062, 9.858], [2.024, 0.266, 3.946], [1.296, 5.127, 9.604]]}}, "run_times": ["melt and quench on the learned potential PET-MAD-S 1.6 (with VASP's single points, to correct its pressure), 6 runs (99 to 102 atoms): 6,722 to 14,489 s each on 4 vCPUs (AMD EPYC).", "r²SCAN+rVV10 relaxation in VASP, 6 runs (99 to 102 atoms): 497 to 6,239 s each on 16 vCPUs (AMD EPYC, Intel Xeon).", "r²SCAN response to a field in VASP, 4 runs (99 to 102 atoms): 1,372 to 2,378 s each on 16 vCPUs (AMD EPYC).", "r²SCAN+rVV10 force constants in VASP, 4 runs (99 to 102 atoms): 709 to 1,114 s each on 16 vCPUs (AMD EPYC).", "r²SCAN+rVV10 elastic constants in VASP, 6 runs (99 to 102 atoms): 879 to 1,679 s each on 16 vCPUs (AMD EPYC, Intel Xeon).", "HSE06 levels in VASP, 4 runs (99 to 102 atoms): 200 to 403 s each on 16 vCPUs (AMD EPYC, Intel Xeon).", "r²SCAN optical spectrum in VASP, 4 runs (99 to 102 atoms): 783 to 857 s each on 16 vCPUs (AMD EPYC)."]}